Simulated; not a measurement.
{"formula": "LaNbSi", "space_group": "I4/mmm", "property": "relaxed structure and formation energy", "method": {"name": "r²SCAN", "program": "dft", "known_error": "On alloys and other crystals with few anions or none in our tests, it missed measured formation enthalpies by 0.05 eV per atom and volumes by 1.5% on average. Its competing phases and elements may have used any of our builds. Put on one zero, their energies agreed within 0.13 meV per atom in nine of ten, but about one magnetic run in fifty ended in another state."}, "notes": ["A learned potential took the relaxation's first steps, and DFT finished it. No distortion of lower symmetry was looked for, except any that an order of spins or orbitals brings, so the crystal may be unstable against one.", "The hull is built from a list of measured and predicted phases of these elements, in the same method. Most of those were relaxed by a learned potential and then loosely by DFT, which in a few left the potential's cell as it was.", "In our tests the cohesive energies of 22 transition metals missed by 0.4 eV per atom on average, and a compound carries its elements' errors in proportion.", "The states at the Fermi level are averaged over about 0.1 eV.", "The formation energy is relative to double hcp La, bcc Nb and diamond Si."], "caution": "Some of these results are doubtful; see the notes after them.", "values": {"formation_energy_eV_per_atom": -0.567, "energy_above_hull_meV_per_atom": 67, "cohesive_energy_eV_per_atom": 5.58, "band_gap_eV": 0.0, "states_at_fermi_level_per_eV_per_atom": 0.6, "unenhanced_sommerfeld_coefficient_mJ_per_K2_per_mol_of_atoms": 1.41, "density_g_per_cm3": 6.19, "volume_Å3_per_atom": 23.25, "magnetic_order": "antiferromagnetic", "kind_of_order_is_decided_in_this_method": true, "net_moment_μB_per_formula_unit": 0.0, "dimensions_of_bonding": 3, "is_polar": false, "nearest_neighbours_Å": {"Nb–Si": 2.74, "La–Si": 3.08}, "neighbours": {"La": "5 Si (4 at 3.08 and 1 at 3.68 Å), 4 Nb at 3.59 Å and 4 La at 3.84 Å", "Nb": "4 Si at 2.74 Å, 4 Nb at 2.87 Å and 4 La at 3.59 Å", "Si": "4 Nb at 2.74 Å, 5 La (4 at 3.08 and 1 at 3.68 Å) and 1 Si at 3.69 Å"}, "lowest_mixture_of_other_formulas": [{"formula": "Nb5Si3", "space_group": "I4/mcm", "share_of_atoms": 0.533, "formation_energy_eV_per_atom": -0.738, "structure_is_from": "the Materials Project"}, {"formula": "La5Si3", "space_group": "I4/mcm", "share_of_atoms": 0.356, "formation_energy_eV_per_atom": -0.676, "structure_is_from": "the Materials Project"}, {"formula": "La", "share_of_atoms": 0.111}], "energy_above_that_mixture_meV_per_atom": 67}, "structure": {"cell": {"a": 4.054, "c": 16.979}, "sites": [["La", "4e", 0, 0, 0.1745], ["Nb", "4c", 0, 0.5, 0], ["Si", "4e", 0, 0, 0.3912]], "relaxed_in": "r²SCAN", "before_relaxation": {"source": "a calculated one from the Alexandria database", "space_group": "I4/mmm", "cell": {"a": 4.053, "c": 16.821}, "sites": [["La", "4e", 0, 0, 0.1744], ["Nb", "4c", 0, 0.5, 0], ["Si", "4e", 0, 0, 0.3892]]}}, "notes_on_the_results": {"notes": ["Another structure of this formula, one from Alexandria in space group P4/nmm, lies 42 meV per atom below the crystal. That structure has a formation energy of −0.609 eV per atom and 23.5 Å³ per atom, and is listed with 6 atoms in its primitive cell. On its own mesh of k-points, that structure's gap is zero in r²SCAN.", "Only some starts reach its moments, and DFT often gives such a metal moments that the real one lacks, so this one's may not be real.", "In its magnetic order, a distortion strains the crystal by up to 0.5%, which is averaged out in the structure that is given."]}, "run_times": {"relaxation_and_ground_state": ["The learned potential PET-MAD, first guess at the structure, which DFT may not use (6 atoms): 12 s on 4 vCPUs (AMD EPYC).", "r²SCAN single point, 11 runs: from 11 s (6 atoms, 400 k-points, light settings) to 1.8 min (12 atoms, 196 k-points, spin-polarised, light settings) on 4 vCPUs (Intel Xeon), summing to 5.9 min.", "r²SCAN single point, 6 runs (12 atoms, spin-polarised): from 12 s (200 k-points, light settings) to 59 s (288 k-points, light settings) on 16 vCPUs, summing to 3.1 min.", "r²SCAN relaxation, 2 runs (spin-polarised, 5 steps): 31 s (6 atoms, 243 k-points) and 32 s (12 atoms, 288 k-points) on 16 vCPUs.", "r²SCAN relaxation (6 atoms, 243 k-points, 6 steps): 19 s on 4 vCPUs (Intel Xeon).", "r²SCAN single point with band energies (12 atoms, 288 k-points, bands at 214 k-points, spin-polarised): 65 s on 16 vCPUs (Intel Xeon).", "Together these used 1.8 vCPU-hours."]}}